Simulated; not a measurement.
{"formula": "MgPtZn11", "space_group": "C2/m", "property": "electric field gradients and quadrupole couplings", "method": {"name": "r²SCAN", "program": "dft", "known_error": "These runs use's own PAW data, which differ from the ground state's."}, "notes": ["The gradients are for atoms at rest. Vzz is the tensor's principal value of largest size. A coupling is the size of eQVzz/h, for the isotope's tabulated quadrupole moment Q (Stone, IAEA, INDC(NDS)-0833, 2021). A site's number counts its element's sites in the structure's order.", "Spin–orbit coupling is left out, which can move the gradients at and beside Pt. In our tests it moved some heavy elements' by next to nothing, and Bi's in Bi₂Se₃ by over half.", "At Mg, Zn1, Zn2, Zn3 and Zn4, a coarser mesh of k-points may change the gradient by up to a quarter, or by 0.04 × 10²¹ V/m² where it is small.", "We haven't compared a gradient at Pt with measurement, so the known error doesn't cover it."], "caution": "Some of these results are doubtful; see the notes after them.", "values": {"sites": {"Mg": {"Vzz_1e21_V_per_m2": -0.4, "asymmetry": 0.99, "isotope": "25Mg", "quadrupole_coupling_size_MHz": 1.94, "highest_NQR_line_MHz": 0.514}, "Pt": {"Vzz_1e21_V_per_m2": 7.87, "asymmetry": 0.24, "Vzz_axis": "along c"}, "Zn1": {"Vzz_1e21_V_per_m2": -6.95, "asymmetry": 0.12, "isotope": "67Zn", "quadrupole_coupling_size_MHz": 20.5, "highest_NQR_line_MHz": 6.13}, "Zn2": {"Vzz_1e21_V_per_m2": 1.59, "asymmetry": 0.82, "isotope": "67Zn", "quadrupole_coupling_size_MHz": 4.7, "highest_NQR_line_MHz": 1.28}, "Zn3": {"Vzz_1e21_V_per_m2": -4.99, "asymmetry": 0.55, "isotope": "67Zn", "quadrupole_coupling_size_MHz": 14.7, "highest_NQR_line_MHz": 4.2}, "Zn4": {"Vzz_1e21_V_per_m2": -3.76, "asymmetry": 0.5, "isotope": "67Zn", "quadrupole_coupling_size_MHz": 11.1, "highest_NQR_line_MHz": 3.19}}}, "structure": {"cell": {"a": 5.139, "b": 12.6, "c": 6.531, "beta": 112.09}, "sites": [["Mg", "2a", 0, 0, 0], ["Pt", "2c", 0, 0, 0.5], ["Zn", "2d", 0, 0.5, 0.5], ["Zn", "4e", 0.25, 0.25, 0], ["Zn", "8j", 0.1054, 0.3892, 0.2143], ["Zn", "8j", 0.1688, 0.1742, 0.3528]], "relaxed_in": "r²SCAN", "starting_structure": "a calculated one from the Alexandria database"}, "ground_state": {"method": "r²SCAN", "program": "dft", "energy_above_hull_meV_per_atom": 55, "magnetic_order": "none"}, "notes_on_the_results": {"notes": ["By Löwdin's projections in the DFT code, Pt's d orbitals hold 9.38 electrons, and dxy + dx²−y² − (dxz + dyz)/2 − dz² is −0.05, with z along the axis of Vzz. These counts move charge from anions to cations, so they compare only between sites with like neighbours, and to about 0.03 electron. A positive imbalance makes Vzz more positive, but uneven p orbitals, which aren't counted, often outweigh it.", "The gradient at Pt is what is left of large parts that cancel.", "Where the asymmetry is near 1, Vzz's sign and axis say little."]}, "run_times": {"this_property": ["r²SCAN single point with electric field gradients (13 atoms, 1,120 k-points): 44 s on 16 vCPUs (Intel Xeon).", "r²SCAN single point with electric field gradients on a coarser k-mesh as a check (13 atoms, 450 k-points): 51 s on 4 vCPUs (Intel Xeon).", "r²SCAN single point (13 atoms, 450 k-points): 25 s on 16 vCPUs (AMD EPYC).", "Together these used 22 vCPU-minutes."]}}